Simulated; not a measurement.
{"material": "amorphous SiO₂/largely crystalline HfO₂ with an oxide layer of 50% In and 50% Li, at 3.6×10¹⁴ cations/cm²", "family": "thinner and thicker dipole layers between amorphous silica and largely crystalline hafnia", "design": {"dopant": "Li", "codopant": "In", "share": 50, "cations": 4}, "added_cations_1e14_per_cm2": {"In": 1.81, "Li": 1.81}, "method": "Learned potentials made this structure. NEP89 quenched the two films, and PET-MAD relaxed them, and then, with every mass set to 25 u, melted the middle of the stack at 5000 K, held it at 3200 K for 4.5 ps, cooled it to 1400 K in 9 ps and then to 100 K, and relaxed it. r²SCAN at 500 eV (PAW, Γ point, dipole correction) then relaxed it for up to 12 steps, towards 0.12 eV/Å. Atoms tagged 0 stayed where the potentials put them, and those tagged 2 moved as one body. The undoped stacks' and crystalline oxides' values were calculated beforehand in the DFT code, with the same PAW files. A threshold shift is the vacuum step of a blank, which is the same stack with a layer of HfO₂, less this stack's. The blank's layer has as many cations as this one. What HSE06 adds to the blank is taken from a blank with eight. No cell was tested for whether bonds still join the silica to the hafnia.", "check_against_measurements": "At this dose the method failed its check. With La, Al and Y, mean shifts from the blank were 0.165 V off, where predicting no shift gives 0.166, though the three came out in the measured order. From the stack with no layer, which wasn't the check's zero, they were 0.05 V off. The measured values were interpolated or scaled from other doses, and the other elements and quantities are unchecked at this one. No measured shift was compared for In. No measured shift was compared for Li.", "limits": "There is no silicon channel, gate metal or fixed charge, and the layer was put at the interface by hand. The potentials have no explicit long-range electrostatics. PET-MAD's energies favour large dipoles more than r²SCAN's do, so it probably exaggerates differences between layers. The slab's free faces can set its gap. The melt's height is fixed by an assumed volume for each oxide, which the added thickness mostly repeats.", "note": "This is one small glass. Its step scatters from glass to glass by 0.6 to 1.2 V, depending on the layer, so only the mean of many is a prediction. A state's shares are as the DFT code divides it among the atoms, and another division would give other shares.", "zero_of_the_shifts": "The blank only adds HfO₂ to HfO₂, which should shift nothing, yet its vacuum step lies 0.21 ± 0.05 V from that of the stack with no layer, for an unknown cause. So the zero of these shifts is unsure by about that much, and those from the blank were mostly more negative than the measured ones.", "threshold_shift_of_all_cells_V": {"mean": -0.477, "standard_error": 0.083, "cells": 128, "mean_from_the_stack_with_no_layer": -0.264}, "r2SCAN": {"vacuum_step_hafnia_less_silica_eV": -0.858, "slab_gap_eV": 3.279, "highest_filled_state_shares": {"Si": 0.0, "O": 0.96, "Hf": 0.04, "Li": 0.0, "In": 0.0}, "lowest_empty_state_shares": {"Si": 0.01, "O": 0.47, "Hf": 0.12, "Li": 0.0, "In": 0.4}, "threshold_shift_V": -0.374, "largest_force_left_eV_per_angstrom": 0.627, "dopants": {"In": {"effective_coordination_number": 4.71, "oxygen_bond_angstrom": 2.096, "share_of_its_oxygens_on_Si": 0.5, "share_of_its_oxygens_on_Hf": 0.7}, "Li": {"effective_coordination_number": 4.08, "oxygen_bond_angstrom": 2.034, "share_of_its_oxygens_on_Si": 0.56, "share_of_its_oxygens_on_Hf": 0.67}}, "Si_O_Si_bridges": 40, "oxygens_on_one_Si": 16, "O_O_bonds": 0}, "structure_from_the_learned_potentials": {"cell_angstrom": [10.5, 10.5, 28.0], "elements": "Si Si O O Si O Si O Si Si O O O O O O Si O O Si O O Si O O O O O Si O O O O Si O O Si Si O O Si O Si Si O O Si Si O O O O O O Si O O O O O O O Si O O Si O Si Si O O Si O O O Hf Hf O Hf Hf O Hf Hf O O O O O O Hf O O O O O O O O O Hf Hf O O O Hf Hf O O O Hf O O O O Hf O Hf O O Hf Hf O Hf Hf Hf Hf O O O O O Hf O Hf O O O O O Hf O O O Hf Li In O O In O Li O", "tags": "10101111000111100010000110110000000110011110001110101001110001100001000111221222111212212211122122212112111212222121112212112121112222112121112211111111", "positions_angstrom": [[3.051, 3.004, 14.36], [3.743, 7.962, 6.535], [0.716, 10.274, 9.647], [6.683, 7.696, 8.43], [9.532, 6.889, 16.747], [1.281, 7.811, 9.887], [5.186, 1.013, 15.092], [2.702, 5.608, 9.567], [7.82, 4.75, 7.588], [2.595, 2.684, 7.864], [5.491, 1.182, 6.701], [8.016, 6.472, 12.5], [6.021, 8.337, 12.931], [1.767, 2.44, 13.593], [8.849, 9.052, 13.465], [7.615, 5.301, 9.106], [2.109, 6.927, 8.844], [10.08, 1.79, 8.701], [6.049, 6.708, 10.865], [6.416, 6.373, 9.314], [4.412, 10.348, 8.663], [3.906, 3.559, 8.183], [4.159, 0.345, 7.127], [3.471, 9.217, 12.55], [5.576, 9.986, 11.016], [9.396, 4.462, 7.424], [4.2, 3.33, 13.226], [4.429, 1.677, 10.982], [6.806, 7.455, 6.818], [1.114, 6.364, 7.712], [6.284, 1.548, 9.198], [2.072, 2.208, 9.3], [2.573, 7.153, 5.683], [4.028, 4.717, 9.304], [5.128, 5.672, 8.651], [10.231, 1.038, 16.361], [0.013, 8.802, 9.67], [6.64, 1.864, 7.632], [7.368, 5.939, 6.562], [5.69, 5.911, 13.609], [0.342, 2.566, 12.785], [2.86, 4.372, 15.249], [10.032, 8.609, 12.49], [9.496, 8.738, 6.89], [3.752, 9.564, 6.235], [1.523, 3.654, 7.191], [4.91, 3.04, 11.732], [0.717, 1.404, 9.794], [4.482, 4.224, 10.754], [0.493, 5.216, 5.495], [5.385, 0.156, 13.69], [6.892, 3.44, 7.355], [2.939, 6.519, 13.651], [9.544, 8.254, 8.451], [1.056, 6.641, 6.12], [0.346, 7.281, 13.0], [9.564, 8.663, 10.961], [0.414, 1.843, 11.322], [3.296, 7.754, 8.099], [2.926, 1.389, 6.974], [8.011, 1.134, 7.235], [10.454, 4.093, 12.679], [6.488, 6.827, 12.432], [10.473, 7.84, 5.938], [5.292, 7.533, 6.202], [9.605, 1.288, 7.207], [10.063, 10.273, 6.825], [5.154, 0.624, 9.933], [0.107, 3.94, 6.487], [7.954, 8.522, 6.348], [10.096, 2.412, 6.098], [5.019, 9.567, 12.493], [0.16, 3.946, 16.515], [5.426, 0.083, 16.406], [1.936, 3.964, 20.688], [8.656, 0.463, 22.07], [6.372, 3.93, 14.146], [4.654, 7.469, 20.495], [3.409, 0.466, 22.08], [6.07, 2.215, 20.969], [5.526, 4.737, 16.054], [10.058, 0.492, 18.337], [9.243, 2.752, 15.76], [9.906, 3.968, 20.484], [3.705, 1.738, 15.203], [9.905, 0.466, 20.488], [4.705, 2.219, 22.446], [9.032, 8.396, 17.055], [4.655, 0.469, 20.492], [0.822, 5.716, 20.97], [3.344, 8.248, 15.401], [0.66, 9.734, 12.929], [0.827, 9.428, 18.51], [9.904, 7.467, 20.485], [1.935, 7.467, 20.69], [8.299, 3.077, 17.417], [9.953, 2.218, 22.444], [7.513, 9.216, 22.494], [7.512, 5.711, 22.499], [2.14, 8.34, 13.726], [6.07, 9.216, 20.972], [3.302, 6.51, 17.204], [3.521, 9.122, 18.109], [2.262, 2.216, 22.505], [7.32, 9.435, 16.978], [9.934, 10.336, 14.674], [8.16, 0.213, 18.174], [2.263, 9.216, 22.504], [0.288, 2.292, 18.855], [3.407, 7.466, 22.081], [7.184, 0.465, 20.678], [4.655, 3.973, 20.494], [1.935, 0.466, 20.691], [9.838, 1.718, 13.821], [0.822, 2.215, 20.973], [5.656, 2.185, 18.718], [4.176, 6.351, 15.107], [3.24, 3.73, 17.904], [9.954, 9.212, 22.444], [8.658, 7.462, 22.071], [9.673, 4.114, 18.466], [7.511, 2.213, 22.493], [4.893, 7.535, 18.278], [5.127, 3.967, 18.022], [0.821, 9.215, 20.973], [1.923, 8.463, 17.043], [7.185, 3.966, 20.679], [8.924, 6.479, 15.329], [6.008, 7.62, 16.623], [5.753, 5.718, 18.794], [7.181, 7.463, 20.686], [3.407, 3.965, 22.081], [9.954, 5.713, 22.441], [8.658, 3.963, 22.069], [0.87, 5.268, 18.806], [1.042, 9.274, 15.422], [4.704, 5.716, 22.456], [6.271, 2.196, 15.085], [2.262, 5.716, 22.501], [1.888, 4.931, 17.147], [6.42, 3.209, 12.255], [8.845, 5.857, 17.813], [4.706, 9.218, 22.45], [6.068, 5.713, 20.977], [7.155, 5.989, 16.556], [4.721, 0.354, 18.382], [0.703, 6.82, 16.714], [6.044, 9.174, 18.795], [9.538, 5.655, 13.556], [8.004, 10.386, 15.37], [7.201, 9.59, 13.865], [8.274, 4.032, 14.521]]}, "structure_after_r2SCAN": {"cell_angstrom": [10.5, 10.5, 28.0], "elements": "Si Si O O Si O Si O Si Si O O O O O O Si O O Si O O Si O O O O O Si O O O O Si O O Si Si O O Si O Si Si O O Si Si O O O O O O Si O O O O O O O Si O O Si O Si Si O O Si O O O Hf Hf O Hf Hf O Hf Hf O O O O O O Hf O O O O O O O O O Hf Hf O O O Hf Hf O O O Hf O O O O Hf O Hf O O Hf Hf O Hf Hf Hf Hf O O O O O Hf O Hf O O O O O Hf O O O Hf Li In O O In O Li O", "tags": "10101111000111100010000110110000000110011110001110101001110001100001000111221222111212212211122122212112111212222121112212112121112222112121112211111111", "positions_angstrom": [[3.182, 2.716, 14.217], [3.743, 7.962, 6.535], [0.722, 10.227, 9.556], [6.683, 7.696, 8.43], [9.607, 6.591, 16.508], [1.29, 7.794, 9.897], [5.448, 0.833, 14.919], [2.713, 5.614, 9.575], [7.82, 4.75, 7.588], [2.595, 2.684, 7.864], [5.491, 1.182, 6.701], [8.272, 6.326, 12.298], [6.325, 8.26, 12.856], [1.987, 1.983, 13.431], [9.075, 8.768, 13.566], [7.615, 5.301, 9.106], [2.109, 6.927, 8.844], [10.08, 1.79, 8.701], [6.107, 6.659, 10.87], [6.416, 6.373, 9.314], [4.412, 10.348, 8.663], [3.906, 3.559, 8.183], [4.159, 0.345, 7.127], [3.721, 9.032, 12.448], [5.759, 9.885, 10.894], [9.396, 4.462, 7.424], [4.35, 3.148, 13.143], [4.443, 1.537, 10.965], [6.806, 7.455, 6.818], [1.114, 6.364, 7.712], [6.284, 1.548, 9.198], [2.072, 2.208, 9.3], [2.573, 7.153, 5.683], [4.028, 4.717, 9.304], [5.128, 5.672, 8.651], [10.413, 0.791, 16.194], [0.014, 8.77, 9.673], [6.64, 1.864, 7.632], [7.368, 5.939, 6.562], [5.989, 5.778, 13.509], [0.529, 2.349, 12.75], [2.822, 4.047, 15.027], [10.167, 8.324, 12.459], [9.496, 8.738, 6.89], [3.752, 9.564, 6.235], [1.523, 3.654, 7.191], [4.976, 2.921, 11.623], [0.739, 1.35, 9.745], [4.478, 4.132, 10.718], [0.493, 5.216, 5.495], [5.652, 0.083, 13.478], [6.892, 3.44, 7.355], [3.264, 6.324, 13.498], [9.544, 8.254, 8.451], [1.056, 6.641, 6.12], [0.515, 7.003, 12.898], [9.586, 8.58, 10.975], [0.441, 1.694, 11.27], [3.296, 7.754, 8.099], [2.926, 1.389, 6.974], [8.011, 1.134, 7.235], [10.832, 3.913, 12.684], [6.747, 6.728, 12.365], [10.473, 7.84, 5.938], [5.292, 7.533, 6.202], [9.605, 1.288, 7.207], [10.063, 10.273, 6.825], [5.211, 0.551, 9.907], [0.107, 3.94, 6.487], [7.954, 8.522, 6.348], [10.096, 2.412, 6.098], [5.255, 9.412, 12.371], [0.134, 3.527, 16.336], [5.651, -0.21, 16.142], [2.106, 3.576, 20.392], [8.825, 0.075, 21.774], [6.507, 3.792, 13.958], [4.824, 7.08, 20.199], [3.579, 0.077, 21.784], [6.24, 1.826, 20.674], [5.569, 4.423, 15.812], [10.278, 0.14, 18.093], [8.814, 2.097, 15.559], [10.076, 3.579, 20.188], [3.981, 1.541, 15.083], [10.075, 0.078, 20.192], [4.875, 1.83, 22.15], [9.155, 8.15, 16.739], [4.824, 0.081, 20.196], [0.992, 5.327, 20.674], [3.528, 8.071, 15.247], [0.836, 9.465, 12.784], [0.988, 9.033, 18.293], [10.073, 7.078, 20.189], [2.105, 7.079, 20.394], [8.194, 2.84, 17.26], [10.123, 1.83, 22.148], [7.683, 8.828, 22.198], [7.682, 5.323, 22.203], [2.374, 8.073, 13.565], [6.239, 8.827, 20.676], [3.392, 6.227, 16.976], [3.656, 8.762, 17.939], [2.432, 1.827, 22.209], [7.501, 9.252, 16.73], [10.267, 10.135, 14.537], [8.328, -0.019, 17.901], [2.433, 8.828, 22.208], [0.473, 1.91, 18.605], [3.577, 7.077, 21.786], [7.354, 0.077, 20.382], [4.825, 3.584, 20.198], [2.104, 0.077, 20.396], [9.978, 1.495, 13.688], [0.992, 1.827, 20.678], [5.728, 1.789, 18.417], [4.467, 6.212, 15.04], [3.31, 3.436, 17.628], [10.124, 8.823, 22.148], [8.828, 7.073, 21.775], [9.744, 3.772, 18.144], [7.681, 1.824, 22.197], [5.016, 7.17, 18.04], [5.184, 3.594, 17.811], [0.991, 8.826, 20.677], [2.077, 8.06, 16.849], [7.355, 3.577, 20.384], [8.889, 6.164, 15.146], [5.977, 7.198, 16.271], [5.909, 5.359, 18.492], [7.351, 7.075, 20.39], [3.577, 3.577, 21.785], [10.123, 5.324, 22.145], [8.828, 3.574, 21.773], [0.971, 4.936, 18.541], [1.256, 8.984, 15.275], [4.874, 5.328, 22.16], [6.591, 1.993, 14.986], [2.431, 5.328, 22.205], [1.86, 4.531, 16.823], [6.513, 3.078, 12.068], [8.954, 5.606, 17.632], [4.876, 8.83, 22.154], [6.237, 5.325, 20.681], [7.232, 5.587, 16.551], [4.79, -0.018, 18.103], [0.771, 6.482, 16.406], [6.241, 8.809, 18.445], [9.681, 5.347, 13.46], [8.248, 10.529, 15.208], [7.533, 9.718, 13.559], [8.397, 3.674, 14.333]]}, "run_times": ["melt and quench of 2 cells with the learned potential PET-MAD, 64 runs (152 atoms): 3,425 to 6,943 s each on 4 vCPUs (AMD EPYC, Intel Xeon).", "r²SCAN relaxation, 128 runs (152 atoms): 103 to 882 s each on 16 vCPUs (AMD EPYC, Intel Xeon).", "HSE06 single point, 4 runs (152 atoms): 341 to 690 s each on 16 vCPUs (AMD EPYC, Intel Xeon)."]}